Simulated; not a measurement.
{"formula": "K2EuGeSe5", "space_group": "P2_1/c", "property": "refractive index and optical absorption", "method": {"name": "r²SCAN+rVV10 by independent particles, moved to HSE06's gap, without excitons, local fields, phonons or spin–orbit coupling", "program": "dft", "known_error": "We have no test on magnets, and in our tests on 54 other crystals with direct gaps over 1.2 eV, it missed the refractive index measured below the gap by 3% on average."}, "notes": ["The onsets share the error of HSE06's gap. In our tests on three rock-salt chalcogenides of divalent europium, HSE06's gap was 1 to 1.5 eV narrower than the measured one, and we have no test on its other compounds.", "Coordinates of k are in the reciprocal axes of the conventional cell.", "The remaining notes are on the crystal's structure and ground state.", "r²SCAN can make the volume of a compound of divalent Eu 5% too small.", "r²SCAN puts europium's filled 4f states too high, so the real gap may be much wider than r²SCAN's.", "r²SCAN+rVV10 can choose the wrong magnetic order, or give one to a crystal that really has none."], "caution": "The crystal's structure or ground state is in some doubt; see the notes after the results.", "values": {"refractive_index_at_long_wavelengths": 2.43, "electronic_permittivity": 5.93, "refractive_index_at_589_nm": 2.41, "refractive_index_at_589_nm_by_polarisation": {"at 27° from c": 2.21, "along b": 2.26, "at 27° from a": 2.75}, "birefringence_at_long_wavelengths": 0.406, "birefringence_at_589_nm": 0.534, "abbe_number": null, "onset_of_direct_absorption_at_1_per_μm_eV": 1.76, "onset_above_band_gap_eV": 0.1, "onset_of_direct_absorption_at_10_per_μm_eV": 1.87, "direct_absorption_at_589_nm_per_μm": 12, "efficiency_of_an_ideal_solar_cell_0.5_μm_thick_by_direct_absorption_percent": 24.3}, "structure": {"cell": {"a": 11.747, "b": 9.885, "c": 8.801, "beta": 90.51}, "sites": [["K", "4e", 0.0417, 0.2042, 0.0223], ["K", "4e", 0.1985, 0.5496, 0.8705], ["Eu", "4e", 0.4844, 0.2283, 0.1029], ["Ge", "4e", 0.2525, 0.0175, 0.7985], ["Se", "4e", 0.0687, 0.5123, 0.1979], ["Se", "4e", 0.2531, 0.6425, 0.5037], ["Se", "4e", 0.2894, 0.2425, 0.8662], ["Se", "4e", 0.4066, 0.537, 0.1355], ["Se", "4e", 0.4181, 0.5649, 0.67]], "relaxed_in": "r²SCAN+rVV10", "starting_structure": "a measured one from the Crystallography Open Database"}, "ground_state": {"method": "r²SCAN+rVV10", "program": "dft", "energy_above_hull_meV_per_atom": 17, "magnetic_order": "ferromagnetic", "kind_of_order_is_decided_in_this_method": false}, "notes_on_the_results": {"notes": ["Every transition is moved up by 1.38 eV, which makes the least direct gap 1.67 eV, as in HSE06. That is also its band gap, to within 0.02 eV.", "The transition across r²SCAN+rVV10's least direct gap, at a point near k = (0.18, 0, 0.29), is weak: its Kane energy 2|p|²/m is 0.06 eV, as a mean over polarisations. Several states lie at each end, and the Kane energy is summed over those at one end. The first transition at that point whose mean Kane energy is 1 eV or more lies 2.33 eV higher.", "The polarisations' onsets lie close together: their spread, from where one reaches 1 per μm to where all do, is 0.03 eV.", "Up to 9 eV, the mean ε₂, smoothed by 0.1 eV, has peaks of 3.2 at 2.0 eV, 9.8 at 4.6 eV and 7.4 at 7.1 eV.", "Light of 589 nm lies above the direct gap, so the index there is the real part of a complex one, which we haven't tested and which can change fast with the wavelength. The mean index doesn't rise from 656 nm to 486, where it is 3.03 and 2.29, so it has no Abbe number.", "Sunlight (AM1.5G) offers 23.7 mA/cm² above the band gap of 1.66 eV, of which a film 500 nm thick on a mirror, with no reflection at its front, absorbs 19.5. With only the radiative loss of a perfect absorber with that gap, a film's efficiency would be 24.3%. That is as uncertain as the absorption near the edge.", "The shift exceeds the gap that it corrects, so the strength of the absorption near the edge is uncertain. Where that absorption is strong, the index is uncertain too, even at long wavelengths. In a magnet one shift for all transitions is crude, and those within an ion's own shell, which colour many such crystals, are missing. Local fields, which are strong in a molecule or a molecular ion, would lower the index most along its bonds, and can halve the birefringence. r²SCAN+rVV10 misplaces the f levels of Eu, so the transitions from or to them are unreliable.", "The remaining notes are on the crystal's structure and ground state.", "The magnetic order is undecided, since the lowest states are too close to rank with confidence."]}, "run_times": {"this_property": ["HSE06 single point with band energies (36 atoms, 4 k-points, bands at 7 k-points, spin-polarised): 5.0 min on 32 vCPUs (Intel Xeon).", "r²SCAN+rVV10 single point with independent-particle optics (36 atoms, 54 k-points, 500 bands, k·p interpolation between the k-points, spin-polarised): 3.0 min on 16 vCPUs (AMD EPYC).", "r²SCAN+rVV10 single point with independent-particle optics (36 atoms, 54 k-points, 1 k-point for the optics, 94 empty bands, spin-polarised): 7.0 min on 16 vCPUs (Intel Xeon).", "Together these used 5.3 vCPU-hours."]}}